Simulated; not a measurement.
{"molecule": "disilazane", "what": "The cross section and rate for the ionisation of disilazane by electrons, with its polarisability, in the gas", "formula": "H7NSi2", "smiles": "[SiH3]N[SiH3]", "about": "Each species is calculated as one molecule in vacuum, in its lowest form found. Molecules are chosen to fill series, and some have never been made.", "method": {"structure": "The lowest form found of the neutral, a singlet, from starts that the learned potential OrbMol-v2 proposed. It was relaxed in ωB97X-D3(BJ), in PySCF.", "cross_section": "The binary-encounter-Bethe (BEB) model of Kim and Rudd (Phys. Rev. A 50, 3954), a formula with no fitted constant, on the binding and kinetic energies of Hartree–Fock orbitals from PySCF 2.15.1. Those are in def2-TZVP. The level with the largest share (99%) of the orbital that ωB97X-D3(BJ)'s ion lacks is moved to ωB97M-V's vertical ionisation energy, as is any that lies above that, and the others keep Hartree–Fock's energies, which are often too deep. The rates depend strongly on those levels, so they're rougher than the peak. It's the total over all the ions that a collision gives, but leaves out excitation followed by autoionisation. Orbitals of like energies are listed together. Atoms beyond Ne have that basis uncontracted, and SBKJC core potentials, after Huo and Kim (Chem. Phys. Lett. 319, 576). Ionisation from those cores is left out.", "on_G₀W₀'s_levels": "The same sum, on ωB97X-D3(BJ)'s orbitals in that basis, with their binding energies from PySCF's G₀W₀ (density-fitted, by analytic continuation), and with no level moved. Each estimates a band of the photoelectron spectrum, without spin–orbit coupling, though beyond about 20 eV a real band often breaks up into satellites. Levels that DFT puts deeper than 40 eV only keep DFT's energies, and are marked so. A level's make-up is Löwdin's, in the free atoms' orbitals.", "dipole_and_polarisability": "ωB97M-V without its VV10 term, in PySCF, with all electrons in x2c-TZVPPall and diffuse functions. The polarisability is the electronic part alone, from the dipole in small static fields."}, "checks_against_measurements": ["On 13 measured peak cross sections of main-group molecules (etchants, CO2 and halides of Si, Ga, Ge and Sn), BEB on Hartree–Fock's levels is off by a mean of 1.54 Å² (20.6%), and it misses the limits that were set beforehand (20% in values, 50% in their differences, and 85% of those with the right sign). Its mean signed error is -9.8%, and its largest is 3.71 Å². Its differences between related molecules are 38% off, and 10 of the 11 that are clearly not zero have the right sign. On those 13, BEB on G₀W₀'s levels is off by 22.7%, and misses the limits too. On 7 more (alcohols, oxides of nitrogen and C2H2), which are too few to judge, the two are off by 12.5% and 20.6%, or 16.1% and 19.5% with a rough value for SiMe4.", "The rates, and the cross sections away from the peak, aren't checked.", "On 240 measured photoelectron bands up to 20 eV, of 50 small closed-shell molecules with no metal (matched in order), G₀W₀ is off by a mean of 0.24 eV (1.6%) and at most 1.0 eV, which passes the limit of 3% that was set beforehand. On 58 measured first bands of closed shells, many with heavy atoms, G₀W₀ is off by a mean of 0.15 eV (1.3%) and at most 0.5 eV, which passes the limit of 3% that was set beforehand. Radicals' aren't checked.", "On 16 measured polarisabilities (of hydrides, halides, three metallocenes and OsO4), ωB97M-V is off by a mean of 0.31 Å³ (3.6%), which passes the limit of 6% that was set beforehand, as do its trends. Its mean signed error is -2.2%, and its largest is 0.93 Å³. Its differences between related molecules are 11% off, and 23 of the 23 that are clearly not zero have the right sign."], "vertical_ionisation_energy_eV": {"ωB97M-V": 9.76, "PBE0-D3(BJ)": 9.5, "r²SCAN-D4": 9.36, "B2GP-PLYP-D3(BJ)": 9.78, "CCSD(T)": 9.88}, "Hartree–Fock_orbitals_[binding_eV,kinetic_eV,electrons]": [[10.8, 33.1, 2, "moved to the ionisation energy"], [12.7, 16.6, 2], [13.0, 15.0, 2], [13.2, 17.1, 2], [14.2, 20.3, 2], [14.5, 29.6, 2], [16.5, 25.5, 2], [19.5, 19.3, 2], [20.1, 15.1, 2], [30.9, 46.7, 2], [422.8, 601.8, 2]], "BEB_cross_section_Å²": {"10 eV": 0.0317, "12 eV": 0.314, "15 eV": 1.37, "20 eV": 3.91, "30 eV": 7.55, "50 eV": 10.1, "70 eV": 10.4, "100 eV": 9.89, "200 eV": 7.53, "500 eV": 4.27, "1000 eV": 2.55}, "its_peak": {"eV": 66, "Å²": 10.4}, "BEB_rate_coefficient_for_Maxwellian_electrons_m³_per_s": {"kT = 2 eV": {"value": 2.2e-16, "with_the_methods'_highest_and_lowest_ionisation_energies": [2.1e-16, 2.6e-16]}, "kT = 3 eV": {"value": 2e-15, "with_the_methods'_highest_and_lowest_ionisation_energies": [1.9e-15, 2.1e-15]}, "kT = 5 eV": {"value": 1.4e-14, "with_the_methods'_highest_and_lowest_ionisation_energies": [1.4e-14, 1.4e-14]}, "kT = 10 eV": {"value": 7.4e-14, "with_the_methods'_highest_and_lowest_ionisation_energies": [7.3e-14, 7.6e-14]}}, "on_G₀W₀'s_levels": {"G₀W₀_levels_[binding_eV,kinetic_eV,electrons,make-up]": [[10.1, 34.6, 2, "64% N 2p, 32% H 1s"], [12.3, 17.1, 2, "59% H 1s, 34% Si 3p"], [12.6, 15.1, 2, "59% H 1s, 37% Si 3p"], [12.8, 17.6, 2, "59% H 1s, 32% Si 3p"], [13.4, 19.4, 2, "36% Si 3p, 33% H 1s"], [13.6, 29.9, 2, "48% N 2p, 24% Si 3p"], [15.5, 26.3, 2, "35% N 2p, 34% H 1s"], [18.2, 19.3, 2, "36% H 1s, 29% Si 3s"], [18.6, 14.6, 2, "42% Si 3s, 30% H 1s"], [26.7, 46.9, 2, "62% N 2s"], [391.7, 601.4, 2, "100% N 1s", "DFT's"]], "BEB_cross_section_Å²": {"12 eV": 0.236, "15 eV": 1.58, "20 eV": 4.41, "30 eV": 8.25, "50 eV": 10.9, "70 eV": 11.1, "100 eV": 10.5, "200 eV": 7.96, "500 eV": 4.5, "1000 eV": 2.68}, "its_peak": {"eV": 65, "Å²": 11.2}, "BEB_rate_coefficient_for_Maxwellian_electrons_m³_per_s": {"kT = 2 eV": 2.2e-16, "kT = 3 eV": 2.1e-15, "kT = 5 eV": 1.5e-14, "kT = 10 eV": 8.1e-14}, "agreement": "Its first level, at 10.11 eV, is 4% above ωB97M-V's vertical ionisation energy. Its peak is 7% above that on Hartree–Fock's levels, and its rate at kT = 3 eV is 8% above theirs."}, "in_ωB97M-V": {"dipole_moment_D": 0.91, "mean_polarisability_Å³": 9.29}, "atoms_in_ωB97X-D3(BJ)_Å": "Si 0.000 0.000 0.000; N -1.587 -0.486 0.474; Si -3.076 -0.169 -0.340; H -0.148 1.037 -1.047; H 0.746 0.550 1.160; H 0.806 -1.122 -0.549; H -1.643 -1.100 1.275; H -4.128 0.203 0.640; H -2.841 0.947 -1.285; H -3.580 -1.340 -1.105", "run_times": ["ωB97X-D3(BJ) relaxations of a neutral species, with its vibrations, and its single points in four functionals and with spin–orbit coupling, and its ions at that structure, its Hartree–Fock orbitals and its dipole in small fields, in PySCF (10 atoms): 232 s on 4 vCPUs (AMD EPYC).", "ωB97X-D3(BJ) single points of a neutral and its cation, with the neutral's Hartree–Fock orbitals and G0W0 levels, in PySCF (10 atoms): 34 s on 4 vCPUs (AMD EPYC)."]}